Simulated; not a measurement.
{"formula": "Zn2(AsO4)(OH)", "space_group": "P-1", "property": "spin–orbit splittings at the band edges", "method": {"name": "r²SCAN with spin–orbit coupling", "program": "dft", "known_error": "In our tests on 11 semiconductors with no atom heavier than tellurium, r²SCAN's split-off energies were typically 5% under the measured ones (in Carrier and Wei, arXiv:cond-mat/0403409), while its gaps are usually too narrow, and its spin splittings have had only one test against measurement (Sakano et al., arXiv:1205.3005)."}, "notes": ["The bands, and so the gap, were made self-consistent with spin–orbit coupling, with no atom moved.", "The crystal has an inversion, which with time reversal keeps every level twofold, so no band's spins are split.", "Coordinates of k are in the reciprocal axes of the conventional cell.", "The remaining notes are on the crystal's structure and ground state.", "The gap in r²SCAN is typically 20 to 30% too narrow, by our tests."], "values": {"r²SCAN_gap_without_the_coupling_eV": 3.15, "r²SCAN_gap_with_the_coupling_eV": 3.14, "valence_top_at": "near k = (−0.33, 0.06, 0.4)", "conduction_bottom_at": "Γ", "valence_spin_splitting_meV": 0, "valence_spin_splitting_coefficient_α_eV_Å": 0, "conduction_spin_splitting_meV": 0, "conduction_spin_splitting_coefficient_α_eV_Å": 0}, "structure": {"cell": {"a": 5.623, "b": 5.815, "c": 6.728, "alpha": 76.57, "beta": 75.97, "gamma": 87.93}, "sites": [["Zn", "2i", 0.0217, 0.2339, 0.3127], ["Zn", "2i", 0.3929, 0.7499, 0.9996], ["H", "2i", 0.4261, 0.4046, 0.3121], ["As", "2i", 0.1687, 0.2539, 0.7748], ["O", "2i", 0.045, 0.7523, 0.996], ["O", "2i", 0.0553, 0.1115, 0.6242], ["O", "2i", 0.2384, 0.5349, 0.6414], ["O", "2i", 0.3526, 0.3906, 0.1983], ["O", "2i", 0.4231, 0.1171, 0.8332]], "relaxed_in": "r²SCAN", "starting_structure": "a measured one from the Crystallography Open Database"}, "ground_state": {"method": "r²SCAN", "program": "dft", "energy_above_hull_meV_per_atom": 0, "magnetic_order": "none"}, "notes_on_the_results": {"notes": ["Without the coupling, neither edge is a threefold level that lies clear of the other bands, so no split-off energy is given."]}, "run_times": {"this_property": ["r²SCAN+SOC single point with band energies (18 atoms, 48 k-points, with a search for the band edges over many further k-points): 15 s on 16 vCPUs (AMD EPYC)."]}}